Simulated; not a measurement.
{"formula": "Tl3Zn2VF9", "space_group": "P-3m1", "property": "band gap", "method": {"name": "HSE06, without phonons or spin–orbit coupling, but for the values that name the coupling", "program": "dft", "known_error": "In our tests on 44 magnetic insulators of 3d metals, HSE06 missed the measured gap, mostly an edge of absorption, by 0.7 eV on average, and was usually too wide."}, "notes": ["Excitations within a partly filled d shell can absorb light far below this gap.", "That is with the moments along c, and is only an estimate, since a magnet's band edges may be other states in the two methods.", "The remaining notes are on the crystal's structure and ground state.", "r²SCAN+U can choose the wrong magnetic order, or give one to a crystal that really has none."], "caution": "The crystal's structure or ground state is in some doubt; see the notes after the results.", "values": {"band_gap_eV": 2.56, "gap_type": "direct", "valence_top_at": "L", "conduction_bottom_at": "L", "least_direct_gap_eV": 2.56, "band_gap_with_spin_orbit_eV": 2.4, "sizes_of_the_largest_moments_within_atomic_spheres_μB": {"V": 2.3}}, "structure": {"cell": {"a": 5.86, "c": 7.18}, "sites": [["Tl", "1a", 0, 0, 0], ["Tl", "2d", "1/3", "2/3", 0.3327], ["Zn", "2d", "1/3", "2/3", 0.8361], ["V", "1b", 0, 0, 0.5], ["F", "3e", 0.5, 0, 0], ["F", "6i", 0.1692, 0.8308, 0.6704]], "relaxed_in": "r²SCAN+U (U = 1 eV on V)", "starting_structure": "a calculated one from the Alexandria database"}, "ground_state": {"method": "r²SCAN+U", "program": "dft", "energy_above_hull_meV_per_atom": 1, "band_gap_eV": 1.66, "band_gap_with_spin_orbit_eV": 1.5, "magnetic_order": "ferromagnetic", "kind_of_order_is_decided_in_this_method": false}, "notes_on_the_results": {"notes": ["Both edges belong to the majority spin.", "The valence bands are as high at M, to within 0.01 eV.", "The gap with spin–orbit coupling is HSE06's, less the 0.16 eV that the coupling takes from the gap in r²SCAN+U on this structure.", "The remaining notes are on the crystal's structure and ground state.", "The magnetic order is undecided, since the lowest states are too close to rank with confidence."]}, "run_times": {"this_property": ["HSE06 single point with band energies (15 atoms, 36 k-points, bands at 3 k-points, spin-polarised): 22 s on 16 vCPUs (AMD EPYC)."]}}